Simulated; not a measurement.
{"formula": "CuBe2GaSe4", "space_group": "I-42m", "property": "surface energy and band edges", "of": {"face": "(1 1 0)", "terminations": ["CuGaSe2, with Be2Se2 at 1.90 Å beneath it as cut", "Be2Se2, with CuGaSe2 at 1.90 Å beneath it as cut"]}, "method": {"name": "r²SCAN on a slab, with HSE06 for the band edges that are marked so", "program": "dft", "known_error": "In our tests on ten faces, ionisation energies were on average 0.4 eV off in HSE06 and 0.8 in r²SCAN, and up to 1.1 and 1.7 too low (MgO), and seven faces' affinities 0.3 and 0.4 eV off on average, and up to 0.9 and 1.2; the surface energy is untested."}, "notes": ["The band edges are the crystal's own, and leave out the face's states in the gap, which either side may hold.", "The cut breaks 4.9 Be–Se (2.26 Å), 2.4 Cu–Se (2.38 Å) and 2.4 Ga–Se (2.41 Å) bonds per nm², for the two new faces together.", "The slab's two sides differ, so its energy and stress are their means, and any pair of numbers is in the order of the terminations.", "The slab is bare and stoichiometric. A learned potential (PET-OMat) chose its cut and starting positions, from which r²SCAN relaxed it, with its middle held. A reconstruction may have been missed.", "The remaining notes are on the crystal's structure and ground state.", "r²SCAN puts Cu's and Ag's filled d levels too high, so such a compound's gap is typically 0.6 to 1.1 eV too narrow, and can close."], "structure": {"cell": {"a": 5.37, "c": 10.769}, "sites": [["Cu", "2a", 0, 0, 0], ["Be", "4d", 0, 0.5, 0.25], ["Ga", "2b", 0, 0, 0.5], ["Se", "8i", 0.248, 0.248, 0.1355]], "relaxed_in": "r²SCAN", "starting_structure": "a calculated one, made by putting other elements into a structure from the Materials Project or the Crystallography Open Database and relaxing it with the learned potential PET-OMat", "slab": {"atoms": 40, "thickness_A": 19.0, "surface_cell": {"a": 6.59, "b": 6.59, "gamma": 109.6}}}, "values": {"mean_surface_energy_J_per_m2": 0.48, "ionisation_energy_eV": [5.26, 5.52], "electron_affinity_eV": [3.26, 3.51], "ionisation_energy_hse06_eV": [5.76, 6.07], "electron_affinity_hse06_eV": [2.98, 3.29], "filled_surface_states_above_valence_top_eV": 0.15, "mean_tensile_surface_stress_averaged_over_directions_N_per_m": 0.4, "outer_atoms_move_out_from_slab_middle_A": [{"Se": 0.07, "Cu": -0.5, "Ga": -0.52}, {"Se": {"least": 0.07, "greatest": 0.35}, "Be": -0.48}]}, "ground_state": {"method": "r²SCAN", "program": "dft", "energy_above_hull_meV_per_atom": 26, "magnetic_order": "none"}, "run_times": {"this_property": ["The learned potential PET-OMat, first guess at the structure, which DFT may not use (8 atoms): 11 s on 4 vCPUs (AMD EPYC).", "The learned potential PET-OMat, screening and relaxations of candidate slabs, 3 runs (at most 128 atoms): from 72 s (1 face) to 4.8 min (13 faces) on 16 vCPUs (AMD EPYC), summing to 7.5 min.", "r²SCAN single point, 4 runs (cell with vacuum): from 21 s (40 atoms, 16 k-points) to 75 s (80 atoms, 8 k-points) on 16 vCPUs (AMD EPYC), summing to 2.4 min.", "r²SCAN single point, 7 runs: from 9 s (8 atoms, 80 k-points) to 48 s (32 atoms, 16 k-points, cell with vacuum) on 4 vCPUs (AMD EPYC), summing to 3.1 min.", "r²SCAN single point, 2 runs: 7 s (8 atoms, 112 k-points) and 42 s (24 atoms, 16 k-points, cell with vacuum) on 4 vCPUs.", "r²SCAN relaxation in a fixed cell (24 atoms, 9 k-points, cell with vacuum, 6 steps): 63 s on 4 vCPUs (Intel Xeon Platinum 8488C).", "r²SCAN relaxation in a fixed cell, 5 runs (cell with vacuum): from 15 s (24 atoms, 9 k-points, 5 steps) to 58 s (80 atoms, 6 k-points, 4 steps) on 16 vCPUs (AMD EPYC), summing to 2.4 min.", "r²SCAN single point with band energies, 3 runs (cell with vacuum): from 37 s (32 atoms, 16 k-points, bands at 28 k-points) to 2.9 min (80 atoms, 8 k-points, bands at 18 k-points) on 16 vCPUs (AMD EPYC), summing to 4.1 min.", "r²SCAN single point with band energies (8 atoms, 75 k-points, bands at 1 k-point): 7 s on 4 vCPUs (AMD EPYC).", "HSE06 single point with band energies (8 atoms, 75 k-points, bands at 3 k-points): 24 s on 16 vCPUs (AMD EPYC).", "HSE06 single point, 3 runs (cell with vacuum): from 29 s (24 atoms, 4 k-points) to 93 s (48 atoms, 3 k-points) on 16 vCPUs (AMD EPYC), summing to 2.8 min.", "Together these used 5.6 vCPU-hours.", "These runs were for 3 cuts of its faces together."]}}